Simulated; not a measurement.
{"formula": "Na3TlTh2Te6", "space_group": "C2/m", "property": "relaxed structure and formation energy", "method": {"name": "r²SCAN+rVV10", "program": "our DFT code"}, "notes": ["A learned potential took the relaxation's first steps, and DFT finished it. No distortion of lower symmetry was looked for, except any that an order of spins or orbitals brings, so the crystal may be unstable against one.", "The values with spin–orbit coupling rest on a further run, with no atom moved. All the others leave it out. In our tests on ThN and ThTe, the coupling raised the formation energy by 0.01 eV per atom in our DFT code, but by 0.06 and 0.03 in VASP.", "The hull is built from a list of measured and predicted phases of these elements, in the same method. Most of those were relaxed by a learned potential and then loosely by DFT, which in a few left the potential's cell as it was.", "In our tests the cohesive energies of Th to Cm missed by up to 1 eV per atom.", "Without spin–orbit coupling, which lowers free atoms of Tl, Pb, Bi and Po, the cohesive energy is too high.", "A label such as Na1 counts that element's sites, in the structure's order.", "The formation energy is relative to bcc Na, hcp Tl, fcc Th and trigonal Te.", "Our list of phases has no other structure of this formula, so none was compared.", "Thorium has no stable isotope, so this crystal is radioactive.", "Without spin–orbit coupling, a narrow gap in r²SCAN+rVV10 of a compound of Sb, Te, Hg or Tl can be too wide as well as too narrow."], "values": {"formation_energy_eV_per_atom": -1.204, "energy_above_hull_meV_per_atom": 43, "cohesive_energy_eV_per_atom": 3.99, "band_gap_eV": 0.77, "gap_is_direct": false, "least_direct_gap_eV": 1.16, "density_g_per_cm3": 6.11, "volume_Å3_per_atom": 34.05, "magnetic_order": "none", "formation_energy_with_spin_orbit_eV_per_atom": -1.191, "band_gap_with_spin_orbit_eV": 0.73, "least_direct_gap_with_spin_orbit_eV": 1.1, "dimensions_of_bonding": 3, "is_polar": false, "nearest_neighbours_Å": {"Th–Te": 2.97, "Na–Te": 3.15, "Tl–Te": 3.36}, "neighbours": {"Na1": "6 Te (4 at 3.15 and 2 at 3.30 Å) [NaTe₆ octahedron]", "Na2": "6 Te at 3.17 to 3.39 Å [NaTe₆ octahedron, angles 83 to 102°]", "Tl": "6 Te (4 at 3.36 and 2 at 3.42 Å) [TlTe₆ octahedron, angles 83 to 97°]", "Th": "6 Te at 2.97 to 3.25 Å [ThTe₆ octahedron, angles 84 to 95°]", "Te1": "3 Th (2 at 3.20 and 1 at 3.25 Å) and 3 Na (1 at 3.30 and 2 at 3.39 Å)", "Te2": "2 Th at 3.13 Å, 3 Na (1 at 3.25 and 2 at 3.35 Å) and 1 Tl at 3.42 Å", "Te3": "1 Th at 2.97 Å, 3 Na (2 at 3.15 and 1 at 3.17 Å) and 2 Tl at 3.36 Å"}, "lowest_mixture_of_other_formulas": [{"formula": "Na2ThTe3", "space_group": "C2/m", "share_of_atoms": 0.75, "formation_energy_eV_per_atom": -1.354, "structure_is_from": "Alexandria"}, {"formula": "Tl2ThTe3", "space_group": "C2/m", "share_of_atoms": 0.25, "formation_energy_eV_per_atom": -0.927, "structure_is_from": "Alexandria"}], "energy_above_that_mixture_meV_per_atom": 43}, "structure": {"cell": {"a": 19.657, "b": 4.559, "c": 9.284, "beta": 100.82}, "sites": [["Na", "2a", 0, 0, 0], ["Na", "4i", 0.3441, 0, 0.6616], ["Tl", "2c", 0, 0, 0.5], ["Th", "4i", 0.3388, 0, 0.1689], ["Te", "4i", 0.1711, 0, 0.0762], ["Te", "4i", 0.1761, 0, 0.6073], ["Te", "4i", 0.4928, 0, 0.2311]], "relaxed_in": "r²SCAN+rVV10", "before_relaxation": {"source": "a calculated one from the Alexandria database", "space_group": "C2/m", "cell": {"a": 19.868, "b": 4.596, "c": 9.453, "beta": 101.16}, "sites": [["Na", "2a", 0, 0, 0], ["Na", "4i", 0.3444, 0, 0.6611], ["Tl", "2c", 0, 0, 0.5], ["Th", "4i", 0.3384, 0, 0.1678], ["Te", "4i", 0.1721, 0, 0.0725], ["Te", "4i", 0.1765, 0, 0.6128], ["Te", "4i", 0.4917, 0, 0.2308]]}}, "notes_on_the_results": {"notes": ["Through its 6 Te, Na1 shares edges with 6 Na, 2 Tl and 4 Th, and corners with 4 Tl and 2 Th. Through its 6 Te, Na2 shares edges with 6 Na, 2 Tl and 4 Th, and corners with 1 Tl and 5 Th. Through its 6 Te, Tl shares edges with 6 Na, 2 Tl and 4 Th, and corners with 6 Na. Through its 6 Te, Th shares edges with 6 Na, 2 Tl and 4 Th, and corners with 6 Na.", "No moments survive from a start with parallel spins.", "The band gap is indirect, from a point near k = (0.27, 0.09, −0.5) to the zone-boundary point k = (1, 0, 0). The least direct gap lies at the zone-boundary point k = (0, 0, 0.5). Here k is in the reciprocal axes of the conventional cell."], "on_the_method": {"known_error": "On compounds with a large volume per atom in our tests, it missed measured formation enthalpies by 0.06 eV per atom and volumes by 1.7% on average. Its competing phases and elements may have used any of our builds. Put on one zero, their energies agreed within 0.13 meV per atom in nine of ten, but about one magnetic run in fifty ended in another state."}}, "run_times": {"relaxation_and_ground_state": ["The learned potential PET-MAD, first guess at the structure, which DFT may not use (12 atoms): 9 s on 4 vCPUs (Intel Xeon).", "Our DFT code, r²SCAN+rVV10 single point, 2 runs (12 atoms): 7 s (36 k-points) and 11 s (25 k-points, spin-polarised) on 4 vCPUs (AMD EPYC).", "Our DFT code, r²SCAN+rVV10 single point (12 atoms, 120 k-points): 8 s on 16 vCPUs (AMD EPYC).", "Our DFT code, r²SCAN+rVV10 relaxation, 2 runs (12 atoms): 7 s (108 k-points, 2 steps) and 30 s (60 k-points, 8 steps) on 16 vCPUs.", "Our DFT code, r²SCAN+rVV10 single point with band energies, 3 runs (12 atoms, 60 k-points): from 5 s (bands at 15 k-points) to 13 s (bands at 104 k-points) on 16 vCPUs, summing to 29 s.", "Our DFT code, r²SCAN+rVV10+SOC single point with band energies (12 atoms, 36 k-points, bands at 13 k-points): 11 s on 16 vCPUs (AMD EPYC).", "Together these used 24 vCPU-minutes."]}}